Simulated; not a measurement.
{"material": "amorphous SiO₂/largely crystalline HfO₂ with an oxide layer of 75% Nd and 25% In", "family": "dipole layers between amorphous silica and largely crystalline hafnia", "design": {"dopant": "In", "codopant": "Nd", "share": 75}, "added_cations_1e14_per_cm2": {"In": 1.81, "Nd": 5.44}, "method": "Learned potentials made this structure. NEP89 quenched the two films, and PET-MAD relaxed them, and then, with every mass set to 25 u, melted the middle of the stack at 5000 K, held it at 3200 K for 4.5 ps, cooled it to 1400 K in 9 ps and then to 100 K, and relaxed it. r²SCAN in our DFT code at 500 eV (PAW, Γ point, dipole correction) then relaxed it for up to 12 steps, towards 0.12 eV/Å. Atoms tagged 0 stayed where the potentials put them, and those tagged 2 moved as one body. The undoped stacks' and crystalline oxides' values were calculated beforehand in our DFT code, with the same PAW files. A threshold shift is the vacuum step of a blank, which is the same stack with a layer of HfO₂, less this stack's. The learned potential is poor for open 4f shells, so it melted La in place of Nd, and only the DFT relaxation tells the two apart. There Nd is trivalent, with its 4f electrons held in the core, so their levels are left out of the gap.", "check_against_measurements": "This method missed its check: for six elements, differences between mean shifts were 0.32 V off, where 0.25 was allowed and predicting no change gives 0.44. That supports a large change's direction, and not its size. The other quantities are unchecked. No measured shift was compared for In. No measured shift was compared for Nd.", "limits": "There is no silicon channel, gate metal or fixed charge, and the layer was put at the interface by hand. The potentials have no explicit long-range electrostatics. PET-MAD's energies favour large dipoles more than r²SCAN's do, so it probably exaggerates differences between layers. The slab's free faces can set its gap. The melt's height is fixed by an assumed volume for each oxide, which the added thickness mostly repeats.", "note": "This is one small glass. Its step scatters from glass to glass by 0.6 to 1.2 V, depending on the layer, so only the mean of many is a prediction. A state's shares are as our DFT code divides it among the atoms, and another division would give other shares.", "caution": "Some of these results are doubtful; see the notes after them.", "zero_of_the_shifts": "The blank only adds HfO₂ to HfO₂, which should shift nothing, yet its vacuum step lies 0.26 ± 0.05 V from that of the stack with no layer, for an unknown cause. So the zero of these shifts is unsure by about that much, and those from the blank were mostly more negative than the measured ones.", "threshold_shift_of_all_cells_V": {"mean": -0.506, "standard_error": 0.07, "cells": 128, "mean_from_the_stack_with_no_layer": -0.242}, "r2SCAN": {"vacuum_step_hafnia_less_silica_eV": -2.117, "slab_gap_eV": 3.058, "highest_filled_state_shares": {"O": 0.95, "Si": 0.0, "Hf": 0.01, "Nd": 0.03, "In": 0.01}, "lowest_empty_state_shares": {"O": 0.44, "Si": 0.0, "Hf": 0.55, "Nd": 0.01, "In": 0.0}, "threshold_shift_V": 1.369, "largest_force_left_eV_per_angstrom": 0.27, "dopants": {"In": {"effective_coordination_number": 5.5, "oxygen_bond_angstrom": 2.184, "share_of_its_oxygens_on_Si": 0.33, "share_of_its_oxygens_on_Hf": 0.5}, "Nd": {"effective_coordination_number": 5.43, "oxygen_bond_angstrom": 2.397, "share_of_its_oxygens_on_Si": 0.54, "share_of_its_oxygens_on_Hf": 0.54}}, "Si_O_Si_bridges": 42, "oxygens_on_one_Si": 12, "O_O_bonds": 0}, "structure_from_the_learned_potentials": {"cell_angstrom": [10.5, 10.5, 29.0], "elements": "O Si Si O Si Si O O O O O O O O Si Si O Si O O Si O Si O O O O O O O O O Si Si Si Si O Si O O O O O O O O O Si Si Si O O Si O Si Si Si O O Si O Si O O O O O O O O Si O O O O Hf O Hf Hf O O Hf O O Hf O O O O O O O O O Hf O O O O Hf Hf O Hf Hf Hf O O Hf O Hf O O Hf Hf Hf O Hf O Hf Hf O Hf O O O O O O O O O O O O Hf O O Hf O O Hf Hf O O O O Nd Nd Nd O O O O In Nd O O Nd O O O In O Nd", "tags": "00111101010010011110101010000111100000111001111110000100010111100000100121211221211121122222111212121221122221222221121211111112212111122221121211111111111111111111", "positions_angstrom": [[3.792, 8.636, 7.497], [7.759, 6.128, 5.764], [9.876, 1.185, 9.319], [5.254, 9.643, 12.043], [0.063, 8.701, 8.772], [2.278, 9.101, 10.904], [2.529, 9.743, 5.568], [4.12, 4.802, 9.62], [0.84, 8.974, 7.371], [9.603, 7.441, 8.692], [9.82, 1.981, 7.899], [0.315, 0.647, 5.879], [1.152, 8.447, 9.94], [5.934, 2.507, 5.473], [5.158, 8.145, 8.238], [5.786, 0.597, 11.483], [8.433, 6.992, 12.758], [3.194, 1.018, 8.931], [4.763, 1.826, 11.583], [5.305, 6.587, 7.856], [1.669, 2.515, 11.009], [7.894, 6.068, 7.375], [6.934, 6.463, 13.126], [7.062, 10.428, 5.428], [5.917, 2.981, 9.701], [6.581, 5.103, 5.316], [7.075, 1.338, 7.626], [5.059, 8.904, 5.19], [7.426, 7.683, 5.355], [5.465, 8.379, 9.764], [1.651, 9.418, 12.32], [6.331, 0.416, 9.97], [4.523, 3.408, 10.514], [0.003, 4.905, 5.903], [1.467, 10.311, 6.653], [2.9, 5.617, 5.697], [6.392, 8.9, 7.496], [5.436, 4.038, 5.781], [3.416, 7.921, 11.171], [5.818, 7.053, 12.027], [8.786, 1.565, 10.489], [0.161, 3.307, 5.75], [8.515, 2.015, 5.577], [4.248, 4.15, 11.936], [9.348, 10.45, 12.812], [0.756, 1.558, 10.085], [3.05, 2.439, 9.931], [8.633, 1.228, 12.088], [6.082, 1.584, 8.868], [7.073, 1.446, 6.007], [10.377, 5.223, 7.502], [4.625, 1.343, 8.205], [3.629, 8.592, 5.861], [8.889, 5.112, 9.721], [6.535, 8.962, 5.857], [9.963, 1.967, 6.279], [4.356, 5.309, 8.121], [1.868, 1.838, 12.454], [9.2, 5.596, 5.182], [2.38, 2.188, 13.997], [3.053, 10.301, 10.006], [5.014, 8.189, 11.275], [9.763, 10.092, 9.097], [1.372, 5.433, 5.229], [4.016, 4.548, 5.11], [2.956, 5.472, 7.322], [5.168, 4.098, 7.396], [2.117, 0.875, 7.726], [9.237, 2.424, 13.011], [3.246, 7.139, 5.289], [9.157, 5.873, 8.355], [7.031, 1.114, 12.41], [4.257, 7.505, 23.89], [2.979, 8.963, 16.367], [0.76, 10.319, 23.845], [6.09, 10.418, 19.782], [4.318, 9.34, 20.221], [0.759, 3.7, 22.355], [4.26, 8.951, 22.368], [5.784, 4.605, 18.024], [6.011, 5.114, 21.874], [2.363, 5.272, 19.681], [5.592, 2.057, 16.964], [5.792, 9.677, 17.949], [4.258, 3.699, 22.357], [7.638, 3.961, 20.312], [3.715, 1.381, 14.323], [6.011, 10.364, 21.884], [0.758, 5.065, 23.83], [7.757, 10.319, 23.845], [7.761, 5.066, 23.83], [2.509, 5.113, 21.874], [8.268, 5.959, 16.22], [1.124, 1.904, 15.031], [2.658, 0.354, 19.718], [7.756, 2.261, 23.886], [0.614, 6.157, 18.836], [7.756, 7.506, 23.889], [5.076, 4.564, 15.383], [6.008, 6.361, 23.46], [10.056, 5.772, 16.955], [4.257, 2.259, 23.888], [0.759, 8.953, 22.371], [4.419, 2.893, 18.366], [5.98, 5.451, 19.786], [2.51, 2.585, 22.073], [9.509, 7.838, 22.079], [7.759, 8.952, 22.369], [9.508, 10.365, 21.889], [1.037, 8.976, 16.887], [6.008, 7.838, 22.077], [2.508, 10.366, 21.886], [9.508, 6.36, 23.46], [9.507, 1.118, 23.469], [2.508, 6.361, 23.46], [0.648, 0.846, 19.725], [9.223, 5.085, 19.81], [0.759, 2.261, 23.885], [9.312, 10.411, 19.581], [6.008, 1.114, 23.467], [6.198, 10.249, 15.15], [6.272, 5.82, 16.266], [9.443, 4.14, 18.109], [2.149, 9.216, 18.752], [0.816, 3.966, 20.238], [4.257, 4.002, 20.202], [7.771, 9.263, 20.32], [9.508, 2.586, 22.075], [4.263, 10.317, 23.842], [2.78, 4.239, 18.013], [4.26, 5.065, 23.831], [4.102, 6.53, 19.501], [0.7, 7.224, 16.08], [4.678, 1.383, 19.728], [6.839, 0.596, 16.741], [9.509, 5.113, 21.873], [6.007, 2.586, 22.074], [7.757, 3.7, 22.356], [2.509, 7.839, 22.078], [2.754, 1.632, 18.15], [9.911, 1.014, 14.562], [2.508, 1.116, 23.468], [0.204, 9.801, 15.243], [0.759, 7.505, 23.889], [3.175, 6.77, 13.882], [7.027, 4.841, 13.029], [10.494, 8.152, 13.384], [2.842, 5.562, 15.73], [4.52, 8.828, 14.662], [8.645, 1.294, 15.987], [9.925, 9.357, 18.098], [1.267, 4.038, 11.164], [0.598, 6.11, 12.687], [2.528, 5.348, 12.46], [5.387, 2.996, 13.809], [4.815, 7.077, 16.718], [6.335, 7.021, 14.533], [9.34, 4.812, 11.898], [2.712, 3.793, 14.061], [0.699, 4.466, 16.13], [7.735, 6.364, 19.398], [4.088, 8.308, 18.248], [7.747, 0.876, 18.809], [0.744, 2.72, 17.695]]}, "structure_after_r2SCAN": {"cell_angstrom": [10.5, 10.5, 29.0], "elements": "O Si Si O Si Si O O O O O O O O Si Si O Si O O Si O Si O O O O O O O O O Si Si Si Si O Si O O O O O O O O O Si Si Si O O Si O Si Si Si O O Si O Si O O O O O O O O Si O O O O Hf O Hf Hf O O Hf O O Hf O O O O O O O O O Hf O O O O Hf Hf O Hf Hf Hf O O Hf O Hf O O Hf Hf Hf O Hf O Hf Hf O Hf O O O O O O O O O O O O Hf O O Hf O O Hf Hf O O O O Nd Nd Nd O O O O In Nd O O Nd O O O In O Nd", "tags": "00111101010010011110101010000111100000111001111110000100010111100000100121211221211121122222111212121221122221222221121211111112212111122221121211111111111111111111", "positions_angstrom": [[3.792, 8.636, 7.497], [7.759, 6.128, 5.764], [9.899, 1.21, 9.315], [5.267, 9.681, 12.067], [0.073, 8.699, 8.77], [2.297, 9.139, 10.842], [2.529, 9.743, 5.568], [4.115, 4.829, 9.63], [0.84, 8.974, 7.371], [9.6, 7.449, 8.689], [9.82, 1.981, 7.899], [0.315, 0.647, 5.879], [1.192, 8.43, 9.902], [5.934, 2.507, 5.473], [5.158, 8.145, 8.238], [5.796, 0.663, 11.509], [8.56, 7.165, 12.546], [3.196, 1.05, 8.924], [4.763, 1.882, 11.642], [5.305, 6.587, 7.856], [1.646, 2.7, 10.956], [7.894, 6.068, 7.375], [7.078, 6.621, 12.935], [7.062, 10.428, 5.428], [5.91, 2.997, 9.702], [6.581, 5.103, 5.316], [7.075, 1.338, 7.626], [5.059, 8.904, 5.19], [7.426, 7.683, 5.355], [5.45, 8.493, 9.737], [1.696, 9.584, 12.226], [6.302, 0.448, 9.992], [4.535, 3.435, 10.533], [0.003, 4.905, 5.903], [1.467, 10.311, 6.653], [2.9, 5.617, 5.697], [6.392, 8.9, 7.496], [5.436, 4.038, 5.781], [3.431, 7.932, 11.091], [5.926, 7.088, 11.839], [8.732, 1.608, 10.379], [0.161, 3.307, 5.75], [8.515, 2.015, 5.577], [4.306, 4.227, 11.943], [9.415, 10.662, 12.727], [0.742, 1.654, 10.119], [3.06, 2.476, 9.94], [8.646, 1.399, 11.986], [6.081, 1.598, 8.867], [7.073, 1.446, 6.007], [10.377, 5.223, 7.502], [4.625, 1.343, 8.205], [3.629, 8.592, 5.861], [8.899, 5.126, 9.729], [6.535, 8.962, 5.857], [9.963, 1.967, 6.279], [4.356, 5.309, 8.121], [1.804, 2.163, 12.482], [9.2, 5.596, 5.182], [2.312, 2.83, 13.927], [3.087, 10.324, 9.976], [5.029, 8.246, 11.239], [9.829, 10.109, 9.139], [1.372, 5.433, 5.229], [4.016, 4.548, 5.11], [2.956, 5.472, 7.322], [5.168, 4.098, 7.396], [2.117, 0.875, 7.726], [9.281, 2.66, 12.803], [3.246, 7.139, 5.289], [9.157, 5.873, 8.355], [7.064, 1.244, 12.37], [4.365, 8.068, 23.617], [2.945, 8.563, 16.17], [0.867, 10.882, 23.572], [6.185, 10.899, 19.503], [4.408, 9.839, 19.958], [0.867, 4.263, 22.082], [4.367, 9.514, 22.095], [5.943, 4.998, 17.793], [6.119, 5.678, 21.6], [2.506, 5.768, 19.369], [5.757, 2.549, 16.637], [5.821, 10.133, 17.674], [4.366, 4.262, 22.084], [7.753, 4.473, 20.041], [3.663, 2.166, 14.407], [6.119, 10.927, 21.61], [0.866, 5.628, 23.557], [7.864, 10.882, 23.571], [7.869, 5.629, 23.557], [2.617, 5.676, 21.601], [8.342, 5.922, 15.823], [1.087, 2.46, 14.998], [2.779, 0.864, 19.4], [7.864, 2.824, 23.613], [0.884, 6.723, 18.381], [7.864, 8.069, 23.615], [4.999, 4.897, 15.164], [6.116, 6.924, 23.187], [10.082, 6.121, 16.628], [4.365, 2.822, 23.615], [0.867, 9.516, 22.097], [4.57, 3.372, 18.062], [6.132, 5.939, 19.496], [2.617, 3.148, 21.8], [9.617, 8.401, 21.805], [7.866, 9.515, 22.096], [9.615, 10.928, 21.615], [1.054, 9.192, 16.675], [6.116, 8.401, 21.804], [2.616, 10.929, 21.612], [9.616, 6.923, 23.187], [9.615, 1.681, 23.196], [2.616, 6.924, 23.187], [0.752, 1.34, 19.372], [9.356, 5.524, 19.533], [0.866, 2.824, 23.611], [9.403, 10.894, 19.284], [6.116, 1.677, 23.194], [6.076, 10.784, 14.845], [6.377, 6.022, 15.964], [9.632, 4.522, 17.9], [2.33, 9.789, 18.343], [0.918, 4.571, 19.978], [4.377, 4.5, 19.924], [7.87, 9.769, 20.057], [9.616, 3.149, 21.801], [4.37, 10.88, 23.569], [2.929, 4.708, 17.719], [4.368, 5.628, 23.557], [4.25, 7.002, 19.256], [0.393, 7.649, 15.592], [4.826, 1.888, 19.442], [6.86, 0.982, 16.434], [9.617, 5.676, 21.599], [6.115, 3.149, 21.8], [7.865, 4.263, 22.082], [2.617, 8.402, 21.805], [2.917, 2.115, 17.858], [10.065, 1.341, 14.365], [2.616, 1.679, 23.194], [0.521, 10.236, 15.089], [0.866, 8.068, 23.616], [3.513, 7.133, 13.638], [7.175, 5.007, 13.011], [10.499, 8.439, 13.236], [2.916, 6.05, 15.499], [4.736, 8.899, 14.585], [8.712, 1.513, 15.706], [10.023, 9.685, 17.931], [1.296, 4.244, 10.992], [0.774, 6.506, 12.427], [2.7, 5.753, 12.183], [5.555, 3.16, 13.739], [5.238, 7.504, 16.557], [6.526, 7.329, 14.302], [9.558, 5.048, 11.842], [2.385, 4.435, 13.84], [0.855, 4.94, 15.909], [7.901, 6.812, 19.024], [4.2, 8.693, 17.994], [7.824, 1.317, 18.506], [0.959, 3.186, 17.362]]}, "notes_on_the_results": {"known_limit": "Where our DFT code holds a lanthanide's 4f shell in the core, it uses pslibrary's PAW files with an added f projector. That projector was set by agreement with VASP, so a repeat in VASP isn't wholly independent. "}, "run_times": ["melt and quench of 2 cells with the learned potential PET-MAD, 64 runs (164 atoms): 2,383 to 6,488 s each on 4 vCPUs (AMD EPYC, Intel Xeon).", "r²SCAN relaxation in our DFT code, 128 runs (164 atoms): 178 to 1,226 s each on 16 vCPUs (AMD EPYC, Intel Xeon).", "HSE06 single point in our DFT code, 4 runs (164 atoms): 500 to 1,017 s each on 16 vCPUs (AMD EPYC, Intel Xeon)."]}